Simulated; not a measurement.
{"formula": "YCrO4", "space_group": "I4_1/amd", "property": "relaxed structure and ground state", "method": {"name": "r²SCAN0", "program": "dft", "in_general": "The crystal is relaxed with density functional theory in a plane-wave PAW code, using r²SCAN0, a hybrid of r²SCAN with a quarter of exact exchange, with spin. DFT starts from a learned potential's guess (PET-MAD or PET-OMat) where that lies near the starting structure, and from the starting structure too where the guess goes far. A few collinear magnetic orders are tried wherever a moment survives, and the relaxation keeps the starting symmetry unless such an order lowers it. All this is at 0 K, for perfectly ordered crystals, without zero-point energy, spin–orbit coupling, a Hubbard U or long-range dispersion forces. Here r²SCAN relaxes each crystal first and searches its magnetic orders. r²SCAN0 then relaxes it again on a coarser k-mesh, and its energy is corrected to the usual mesh by the change that r²SCAN shows between the two. In HSE06, where we tested it, that leaves an error of about 2 meV per atom in an insulator, and up to 20 in a metal. Where both functionals give a crystal no moments and a gap of over 0.15 eV, and r²SCAN shows that the coarser mesh displaces its structure, that is corrected in the same way."}, "caution": "Some of these results are doubtful; see the notes after them.", "values": {"volume_Å3_per_atom": 12.93, "density_g_per_cm3": 4.38, "formation_energy_eV_per_atom": -2.686, "band_gap_eV": 3.34, "least_direct_gap_eV": 3.43, "magnetic_order": "antiferromagnetic", "net_spin_moment_μB_per_formula_unit": 0.0, "largest_atomic_spin_moment_μB": 0.79}, "structure": {"origin_choice": 2, "cell": {"a": 7.073, "c": 6.205}, "sites": [["Y", "4a", 0, 0.75, 0.125], ["Cr", "4b", 0, 0.25, 0.375], ["O", "16h", 0, 0.0682, 0.2023]], "relaxed_in": "r²SCAN0", "starting_structure": "a measured one from the Crystallography Open Database", "before_relaxation": {"space_group": "I4_1/amd", "origin_choice": 2, "cell": {"a": 7.112, "c": 6.251}, "sites": [["Y", "4a", 0, 0.75, 0.125], ["Cr", "4b", 0, 0.25, 0.375], ["O", "16h", 0, 0.068, 0.207]]}}, "measured": ["Measured at an unlisted temperature: a = 7.112 Å and c = 6.251 Å (Comptes Rendus Hebdomadaires des Seances de l'Academie des Sciences 259, 411, 1964; COD 1008143). The relaxed volume is 1.8% smaller. In the measured cell, the relaxed fractional coordinates put every atom within 0.03 Å of its measured place."], "notes_on_the_results": {"notes": ["Relaxed YCrO₄: space group I4_1/amd, 12 atoms in the primitive cell, 12.93 Å³ per atom, 4.38 g/cm³", "Neighbours: Y has 8 O (4 at 2.30 and 4 at 2.40 Å) [distorted YO₈ triangular dodecahedron]. Cr has 4 O at 1.67 Å [CrO₄ tetrahedron, angles 100 to 114°]. O has 1 Cr at 1.67 Å and 2 Y at 2.30 and 2.40 Å. The shortest Y–Cr distance is 3.10 Å, Y–Y 3.86 Å and Cr–Cr 3.86 Å.", "Formation energy: −2.686 eV per atom, from hcp Y (space group P6_3/mmc, antiferromagnetic in the lowest state that our search found in r²SCAN0, unlike the real metal), antiferromagnetic bcc Cr (space group Im-3m) and O₂ molecules.", "Magnetism: antiferromagnetic, with no net moment. Spins are opposed in 1/4 of the Cr–Cr pairs at 3.86 Å. The spins form (101) layers 1.2 to 3.5 Å apart, two up and two down. The moments within atomic spheres, whose radii are about 0.4 of each atom's shortest bond and so grow with it, are Cr ±0.79 μB. r²SCAN searched the magnetic orders from 16 collinear starts, and its best with opposed spins was then relaxed in r²SCAN0, as were parallel spins. In r²SCAN0 it lies 3.3 meV per Cr below them. In r²SCAN itself, the best order with opposed spins lies 16.3 meV per Cr above parallel spins.", "This state shifts atoms by up to 0.05 Å, which is averaged out in the structure above.", "r²SCAN had relaxed the crystal to 13.17 Å³ per atom.", "The first relaxation, in r²SCAN, ended with no gap, so r²SCAN0 was also started from the starting structure. That start ended within 4 meV per atom of the first, which is too near to rank them on these k-meshes. The first one's result is given.", "Band gap (r²SCAN0): 3.34 eV, indirect. The least direct gap is 3.43 eV. That is in the zone of the magnetic cell, which is twice as large as the crystal's primitive cell and folds its bands. On this structure r²SCAN's gap is 0.37 eV, and its least direct gap is 0.41 eV."]}, "run_times": {"this_calculation": ["r²SCAN single point, 31 runs: from 4 s (12 atoms, 5×5×5 k-mesh, light settings) to 28 s (24 atoms, 54 k-points, spin-polarised, light settings) on 4 vCPUs, summing to 5.9 min.", "r²SCAN single point, 18 runs (spin-polarised): from 8 s (24 atoms, 64 k-points, light settings) to 1.7 min (24 atoms, 288 k-points) on 16 vCPUs, summing to 7.3 min.", "r²SCAN relaxation, 2 runs (12 atoms, 256 k-points, spin-polarised): 11 s (7 steps) and 19 s (8 steps) on 16 vCPUs.", "r²SCAN+U single point, 21 runs: from 5 s (12 atoms, 72 k-points, light settings) to 35 s (24 atoms, 36 k-points, spin-polarised, light settings) on 4 vCPUs, summing to 4.7 min.", "r²SCAN+U single point, 8 runs (24 atoms, spin-polarised): from 11 s (48 k-points, light settings) to 36 s (128 k-points) on 16 vCPUs, summing to 2.8 min.", "r²SCAN+U search for the lowest filling of the orbitals, 4 runs (12 atoms, 3×3×3 k-mesh, spin-polarised, light settings): 7 s to 2.4 min each on 4 vCPUs, summing to 4.2 min.", "r²SCAN0 single point, 5 runs (spin-polarised): from 39 s (12 atoms, 128 k-points) to 2.6 min (24 atoms, 30 k-points) on 16 vCPUs, summing to 6.3 min.", "r²SCAN0 single point, 2 runs (24 atoms, 64 k-points, spin-polarised): 42 to 46 s each on 32 vCPUs (AMD EPYC).", "PBEsol+U single point, 10 runs (spin-polarised): from 4 s (12 atoms, 3×3×3 k-mesh) to 16 s (24 atoms, 9 k-points) on 4 vCPUs, summing to 85 s.", "PBEsol+U search for the lowest filling of the orbitals, 4 runs (spin-polarised, light settings): from 81 s (12 atoms, 3×3×3 k-mesh) to 2.5 min (24 atoms, 9 k-points) on 4 vCPUs, summing to 6.9 min.", "r²SCAN0 single point, 4 runs (12 atoms, 128 k-points, spin-polarised): 88 s to 3.3 min each on 16 vCPUs, summing to 8.8 min.", "r²SCAN0 single point, 2 runs (24 atoms, 64 k-points, spin-polarised): 9.5 to 16 min each on 32 vCPUs.", "r²SCAN0 relaxation, 2 runs (12 atoms, 128 k-points, spin-polarised): 12 min (6 steps) and 13 min (7 steps) on 16 vCPUs (AMD EPYC).", "r²SCAN0 relaxation, 2 runs (24 atoms, 64 k-points, spin-polarised, 7 steps): 56 to 89 min each on 32 vCPUs.", "r²SCAN+U single point (12 atoms, 72 k-points, light settings): 7 s on 4 vCPUs (Intel Xeon).", "r²SCAN single point with band energies, 2 runs (24 atoms, 288 k-points, spin-polarised): 1.7 min (bands at 41 k-points) and 2.2 min (bands at 135 k-points) on 16 vCPUs (Intel Xeon).", "r²SCAN0 single point with band energies (24 atoms, 30 k-points, bands at 4 k-points, spin-polarised): 5.7 min on 16 vCPUs (Intel Xeon).", "Together these used 109 vCPU-hours."]}}